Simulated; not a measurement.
{"formula": "NiUCl6", "space_group": "C2/m", "property": "band gap", "method": {"name": "HSE06, without phonons or spin–orbit coupling", "program": "dft", "known_error": "We have no test on such magnets, and in our tests on four magnetic dioxides of actinides HSE06 missed the measured gap by 0.3 eV on average."}, "notes": ["The least direct gap is taken within one spin.", "Excitations within a partly filled d shell can absorb light far below this gap.", "Spin–orbit coupling, which is left out, splits a partly filled f shell, and may change this gap markedly.", "Coordinates of k are in the reciprocal axes of the conventional cell.", "The remaining notes are on the crystal's structure and ground state.", "A partly filled 5f shell has several states in r²SCAN, and a calculation can end in one that is up to 0.1 eV per atom above the lowest, with another gap and another ranking of the magnetic orders. In our tests against measurement, r²SCAN bound uranium's fluorides and chlorides too strongly, by 0.06 to 0.24 eV per atom, and most at its highest valences.", "The ground state's moments on uranium are the spins alone, without the orbital moments that spin–orbit coupling brings. The real moments on uranium, and their order, may be quite different, or they may vanish.", "r²SCAN puts the filled 5f levels of uranium too high and the empty ones too low, so the real gap may be much wider than r²SCAN's, as it was by 1.5 to 2 eV in our tests of three dioxides.", "r²SCAN+U+rVV10 can choose the wrong magnetic order, or give one to a crystal that really has none."], "caution": "The crystal's structure or ground state is in some doubt; see the notes after the results.", "structure": {"cell": {"a": 6.286, "b": 10.861, "c": 6.209, "beta": 107.66}, "sites": [["Ni", "2a", 0, 0, 0], ["U", "2d", 0, 0.5, 0.5], ["Cl", "4i", 0.2466, 0, 0.7633], ["Cl", "8j", 0.2235, 0.1584, 0.2351]], "relaxed_in": "r²SCAN+U+rVV10 (U = 2.4 eV on Ni)", "starting_structure": "a calculated one from the Alexandria database"}, "values": {"band_gap_eV": 2.95, "gap_type": "indirect", "valence_top_at": "zone-boundary point k = (0, 1, 0.5)", "conduction_bottom_at": "zone-boundary point k = (0.5, 0.5, 0)", "least_direct_gap_eV": 3.06, "least_direct_gap_at": "zone-boundary point k = (0, 1, 0.5)", "band_gap_with_spin_orbit_eV": null, "sizes_of_the_largest_moments_within_atomic_spheres_μB": {"U": 1.85, "Ni": 1.69}}, "ground_state": {"method": "r²SCAN+U+rVV10", "program": "dft", "energy_above_hull_meV_per_atom": 79, "band_gap_eV": 0.99, "band_gap_with_spin_orbit_eV": 0.79, "magnetic_order": "ferrimagnetic"}, "notes_on_the_results": {"notes": ["Both edges belong to the spin of the negative moments.", "HSE06 with spin–orbit coupling isn't set up here for magnets. The change that the coupling makes in r²SCAN+U+rVV10 would leave a gap of 2.75 eV, but what it does to this partly filled shell there needn't hold in HSE06.", "The remaining notes are on the crystal's structure and ground state.", "Against the structure on which the magnetic orders were first compared, the lowest one's relaxation strains the crystal by up to 1.8%."]}, "run_times": {"this_property": ["HSE06 single point with band energies, 2 runs (8 atoms, 36 k-points, bands at 7 k-points, spin-polarised): 7.2 to 11 min each on 16 vCPUs (Intel Xeon).", "PBEsol+U single point, 2 runs (8 atoms, 18 k-points, spin-polarised): 10 s to 2.8 min each on 4 vCPUs (Intel Xeon).", "PBEsol+U search for the lowest filling of the orbitals (8 atoms, 18 k-points, spin-polarised, light settings): 2.4 min on 4 vCPUs (Intel Xeon).", "Together these used 5.3 vCPU-hours."]}}